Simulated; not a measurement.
{"formula": "SrAuSi", "space_group": "P-6m2", "property": "relaxed structure and formation energy", "method": {"name": "r²SCAN", "program": "our DFT code", "known_error": "On alloys and other crystals with few anions or none in our tests, it missed measured formation enthalpies by 0.05 eV per atom and volumes by 1.5% on average. Its competing phases and elements may have used any of our builds. Put on one zero, their energies agreed within 0.13 meV per atom in nine of ten, but about one magnetic run in fifty ended in another state."}, "notes": ["A learned potential took the relaxation's first steps, and DFT finished it. No distortion of lower symmetry was looked for, except any that an order of spins or orbitals brings, so the crystal may be unstable against one.", "The values with spin–orbit coupling rest on a further run, with no atom moved. All the others leave it out. In our tests on six compounds, our DFT code and VASP differed by 0.01 eV per atom on average in the coupling's effect on the formation energy.", "The hull is built from a list of measured and predicted phases of these elements, in the same method. Most of those were relaxed by a learned potential and then loosely by DFT, which in a few left the potential's cell as it was.", "In our tests the cohesive energies of 22 transition metals missed by 0.4 eV per atom on average, and a compound carries its elements' errors in proportion.", "The states at the Fermi level are averaged over about 0.1 eV.", "The formation energy is relative to fcc Sr (ferromagnetic in r²SCAN, unlike the real metal; the moments lower that metal by about 8 meV per Sr atom), fcc Au and diamond Si."], "caution": "Some of these results are doubtful; see the notes after them.", "values": {"formation_energy_eV_per_atom": -0.706, "energy_above_hull_meV_per_atom": 20, "cohesive_energy_eV_per_atom": 4.0, "band_gap_eV": 0.0, "states_at_fermi_level_per_eV_per_atom": 0.5, "unenhanced_sommerfeld_coefficient_mJ_per_K2_per_mol_of_atoms": 1.18, "density_g_per_cm3": 7.06, "volume_Å3_per_atom": 24.53, "magnetic_order": "none", "formation_energy_with_spin_orbit_eV_per_atom": -0.73, "band_gap_with_spin_orbit_eV": 0.0, "states_at_fermi_level_with_spin_orbit_per_eV_per_atom": 0.52, "dimensions_of_bonding": 3, "is_polar": false, "nearest_neighbours_Å": {"Au–Si": 2.47, "Sr–Si": 3.39}, "neighbours": {"Sr": "6 Si at 3.39 Å and 6 Au at 3.39 Å", "Au": "3 Si at 2.47 Å and 6 Sr at 3.39 Å", "Si": "3 Au at 2.47 Å and 6 Sr at 3.39 Å"}, "lowest_mixture_of_other_formulas": [{"formula": "Sr2AuSi3", "space_group": "Fmmm", "share_of_atoms": 0.667, "formation_energy_eV_per_atom": -0.692, "structure_is_from": "OQMD"}, {"formula": "SrAu2", "space_group": "Imma", "share_of_atoms": 0.333, "formation_energy_eV_per_atom": -0.793, "structure_is_from": "the Materials Project"}], "energy_above_that_mixture_meV_per_atom": 20}, "structure": {"cell": {"a": 4.283, "c": 4.632}, "sites": [["Sr", "1a", 0, 0, 0], ["Au", "1d", "1/3", "2/3", 0.5], ["Si", "1f", "2/3", "1/3", 0.5]], "relaxed_in": "r²SCAN", "before_relaxation": {"source": "a calculated one, made by putting other elements into a structure from the Materials Project or the Crystallography Open Database and relaxing it with the learned potential PET-OMat", "space_group": "P-6m2", "cell": {"a": 4.313, "c": 4.608}, "sites": [["Sr", "1a", 0, 0, 0], ["Au", "1d", "1/3", "2/3", 0.5], ["Si", "1f", "2/3", "1/3", 0.5]]}}, "notes_on_the_results": {"notes": ["Another structure of this formula, one built by analogy with a form of SrCuSi, in space group P6_3/mmc, lies 5 meV per atom above the crystal, which counts as a tie, and has nearly the same volume.", "The relaxed crystal is itself among the listed phases, one built by analogy with a form of BaAuSi.", "No lower state came from starting with parallel or opposed spins."]}, "run_times": {"relaxation_and_ground_state": ["The learned potential PET-MAD, first guess at the structure, which DFT may not use (3 atoms): 14 s on 4 vCPUs (Intel Xeon).", "Our DFT code, r²SCAN single point, 8 runs: from 4 s (3 atoms, 135 k-points, spin-polarised) to 15 s (6 atoms, 256 k-points, spin-polarised, light settings) on 4 vCPUs (Intel Xeon), summing to 64 s.", "Our DFT code, r²SCAN relaxation (3 atoms, 648 k-points, 4 steps): 6 s on 4 vCPUs (Intel Xeon).", "Our DFT code, r²SCAN relaxation (3 atoms, 3,840 k-points, 5 steps): 15 s on 16 vCPUs (Intel Xeon).", "Our DFT code, r²SCAN single point with band energies (3 atoms, 9×9×9 k-mesh, bands at 228 k-points): 7 s on 4 vCPUs (Intel Xeon).", "Our DFT code, r²SCAN single point with density of states (3 atoms, 2,548 k-points): 11 s on 4 vCPUs (Intel Xeon).", "Our DFT code, r²SCAN+SOC single point with density of states (3 atoms, 2,548 k-points): 24 s on 16 vCPUs (Intel Xeon).", "Together these used 17 vCPU-minutes."]}}